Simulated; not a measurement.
{"title": "Diffusion of Sn through ZrB₂, by Zr vacancies", "series": ["Guests in ZrB₂, on the Zr site", "Sn in conducting borides, oxides and phosphides, on a metal's site"], "method": "Plane-wave PAW DFT in our DFT code, in a neutral periodic cell of the ideal crystal, of fixed size, at 0 K, with no zero-point energy or spin–orbit coupling. The learned potential PET-OMat-S 1.0 proposed starting structures, and gives none of the values. r²SCAN relaxed them with quicker settings: a 2×2×2 k-mesh, a smearing of 0.2 eV, coarser grids, larger cores for a host's late metals, and plane waves that fade out around 390 eV. r²SCAN's energies are single points at those structures, on a 5×5×5 mesh (interpolated from a coarser one) with that cutoff at 390 eV and a search for lower electronic and magnetic states, and are extrapolated from a smearing of 0.1 eV to none. PBEsol, RPBE and optB86b-vdW gave single points on the coarse mesh, with spin only where r²SCAN has moments and with those structures stretched to each one's own lattice, and take r²SCAN's correction for the mesh.", "search": "The potential found 9 forms and tried 56 paths between them. r²SCAN then made 10 relaxations, screened the saddles that could matter by single points, and made 4 climbing-image elastic bands, from bent starts. No saddle's vibrations were calculated. The search allows one vacancy, within 5.8 Å of the guest, and at most one host atom on a wrong site, so it leaves out clusters of vacancies. This is diffusion through the perfect lattice, while in a real film grain boundaries are often much faster.", "definitions": "The migration barrier is the highest saddle of the lowest path found on which the guest can travel without end, over the defect's lowest form. The pair has to travel as a whole, so the vacancy must also get round the guest, or leave it and come back. A binding energy is positive where the two attract. The activation energies are the highest saddle over the lone guest on its site, with and without the cost of making the vacancy, and hold at low temperature while few guests are paired. But where a vacancy costs less than the binding energy, most guests on these sites are paired in equilibrium, so the one with equilibrium vacancies counts from the pair, and equals the migration barrier. Clusters aren't allowed for. A guest that prefers another sort of site has to pay that difference too. A removed host atom goes to a reservoir at either of two limits. Each is where the host meets that pure element (hexagonal close-packed Zr; α-rhombohedral B) or, if that comes first, where the other element's vacancies cost nothing. Each method has its own limits, which are named as in r²SCAN. These are outer bounds, which ignore antisites, the host's other compounds and any that the guest would form. A relaxation volume is by how much the defect would swell the crystal at a fixed shape (which the bulk modulus also assumes), and directions are on the conventional cell's three axes.", "known_errors": "Against measurements, the main method's activation energies with equilibrium vacancies, taken at a pure element's chemical potential or midway between the two and not at these records' narrower limits, were 51% off on average (2.25 eV, and at worst 101% too high, for Mo in MoSi₂) for 10 cases in TiC, ZrC, NbC, NiAl, MoSi₂, TiSi₂, CoSi₂ and TiN, and 9 were too high. That misses our mark for the values. The other functionals erred alike. The cell's size and the search's limits explain a part. The rest, which wasn't tested, is probably that real samples are off stoichiometry, and diffuse by clusters of defects or along boundaries. So diffusion in a real film may be many decades faster. The barrier wasn't checked apart from the other terms. In tests, a final mesh 1.6 times as dense moved 9 barriers by 0.01 eV on average (0.4% of their size, and 0.03 eV at most), and 21 vacancies' formation energies by 0.03 eV on average (1.4% of their size, and 0.13 eV at most). Cells of twice the size moved 14 barriers by 0.09 eV on average (3.0% of their size, and 0.39 eV at most), and 12 vacancies' formation energies by 0.07 eV on average (2.3% of their size, and 0.29 eV at most). VASP in our DFT code's place moved 7 barriers by 0.01 eV on average (0.3% of their size, and 0.02 eV at most), and 4 vacancies' formation energies by 0.01 eV on average (0.3% of their size, and 0.02 eV at most). The search can miss a lower path or form. Of 53 routes that a test searched again, twice as hard and with other potentials, 4 ended with a saddle or a resting form over 0.1 eV lower, and 2 with one that much higher, by up to 23% of the barrier. Binding energies are less sure in proportion. The denser mesh moved 7 of them by 0.03 eV on average (9% of their size, and 0.06 eV at most), and the larger cells moved 10 by 0.04 eV (10%, and 0.14 eV at most).", "host": {"name": "ZrB₂", "structure": "AlB₂ type", "space_group": "P6/mmm (191)", "r²SCAN lattice constants, Å": [3.168, 3.168, 3.551], "r²SCAN bulk modulus, GPa": 243, "supercell": "192 sites, at least 12.67 Å from their images", "formation energy, eV per atom": {"r²SCAN": -1.07, "PBEsol": -1.08, "RPBE": -1.0, "optB86b-vdW": -1.05}, "r²SCAN mean Bader charges, e": {"Zr": 1.65, "B": -0.83}, "r²SCAN chemical potentials, in eV from the pure elements'": {"Zr-rich": {"Zr": 0.0, "B": -1.6}, "B-rich": {"Zr": -3.2, "B": 0.0}}}, "values": {"migration barrier, eV": {"r²SCAN": 5.07, "PBEsol": 5.3, "RPBE": 4.98, "optB86b-vdW": 5.09}, "vacancy's formation energy, eV": {"against pure Zr": {"r²SCAN": 5.22, "PBEsol": 5.71, "RPBE": 5.01, "optB86b-vdW": 5.39}, "Zr-rich": {"r²SCAN": 5.22, "PBEsol": 5.71, "RPBE": 5.01, "optB86b-vdW": 5.39}, "B-rich": {"r²SCAN": 2.02, "PBEsol": 2.47, "RPBE": 2.02, "optB86b-vdW": 2.24}}, "activation energy with equilibrium vacancies, eV": {"Zr-rich": {"r²SCAN": 9.77, "PBEsol": 10.49, "RPBE": 9.49, "optB86b-vdW": 9.98}, "B-rich": {"r²SCAN": 6.58, "PBEsol": 7.25, "RPBE": 6.5, "optB86b-vdW": 6.82}}, "binding energy of the lowest pair, eV": {"r²SCAN": 0.52, "PBEsol": 0.52, "RPBE": 0.5, "optB86b-vdW": 0.51}, "activation energy at a fixed concentration of vacancies, eV": {"r²SCAN": 4.55, "PBEsol": 4.78, "RPBE": 4.48, "optB86b-vdW": 4.58}, "r²SCAN binding energy of a pair 5.49 Å apart, partly with the quicker settings, eV": 0.03, "the path's highest hop that moves the guest": {"in which": "the guest moves 2.6 Å", "its top over the lowest pair, eV": {"r²SCAN": 0.67, "PBEsol": 0.83, "RPBE": 0.75, "optB86b-vdW": 0.74}}, "directions": "That barrier is for travel within the (0 0 1) plane or any equivalent. A vacancy that goes further than 5.8 Å from the guest wasn't tried, and might open more directions at that barrier.", "migration barrier in all three dimensions (an upper bound), eV": {"r²SCAN": 8.6, "PBEsol": 8.8, "RPBE": 8.21, "optB86b-vdW": 8.57}, "agreement": "r²SCAN, PBEsol, RPBE and optB86b-vdW put the migration barrier from 4.98 to 5.30 eV, a spread of 6% of r²SCAN's value."}, "rates": {"about": "Each is log₁₀ of a rate in s⁻¹, as ν exp(−E/kT) with that functional's energy. ν is 5.3 THz, the frequency in a sine-shaped well of the limiting hop's r²SCAN height, length and mass. That leaves out the entropy and the number of equivalent hops, which can add two or more decades, and an error of 0.1 eV is 0.75 decades at 400 °C.", "one pair's passages over the highest saddle": {"100 °C": {"r²SCAN": -55.7, "PBEsol": -58.9, "RPBE": -54.5, "optB86b-vdW": -56.0}, "400 °C": {"r²SCAN": -25.2, "PBEsol": -27.0, "RPBE": -24.5, "optB86b-vdW": -25.4}, "800 °C": {"r²SCAN": -11.1, "PBEsol": -12.2, "RPBE": -10.7, "optB86b-vdW": -11.2}}}, "the lowest form, in r²SCAN": {"form": "The guest is on a site of Zr, 0.28 Å from its centre. Empty site: Zr (2.9 Å from the guest).", "guest's nearest atoms' distances, Å": {"B": [2.45, 2.45, 2.45, 2.45, 2.61, 2.61, 2.61, 2.62, 2.76, 2.76, 2.76, 2.76], "Zr": [3.0, 3.0]}, "guest's Bader charge, e": 1.08, "guest's Bader volume, Å³": 14.9, "guest's moment, μB": 0.0, "relaxation volume, Å³": -1.9, "atoms around the guest (x y z from it, Å)": "B 1.45 -0.69 1.84; B 1.45 -0.69 -1.84; B -0.13 -1.61 1.84; B -0.13 -1.61 -1.84; B 1.45 1.16 1.84; B 1.45 1.16 -1.84; B -1.73 -0.67 1.84; B -1.73 -0.67 -1.84; B -0.14 2.07 1.82; B -0.14 2.07 -1.82; B -1.72 1.15 1.82; B -1.72 1.15 -1.82; Zr -1.68 -2.48 0.00; Zr 2.99 0.22 0.00; Zr 1.43 2.95 0.00; Zr -3.27 0.24 0.00; Zr -1.70 2.94 0.00"}, "the highest saddle, in r²SCAN": {"on a hop in which": "an atom of Zr moves 3.08 Å", "that atom's nearest atoms' distances, Å": {"B": [2.2, 2.2, 2.37, 2.37, 2.76, 2.76, 2.76, 2.76], "Sn": [2.68]}, "guest's nearest atoms' distances, Å": {"B": [2.41, 2.42, 2.51, 2.51, 2.52, 2.52, 2.74, 2.74, 2.75, 2.75, 3.07, 3.07], "Zr": [2.68, 2.89, 2.9, 3.08, 3.09]}, "guest's Bader charge, e": 0.65, "guest's Bader volume, Å³": 15.0, "guest's moment, μB": 0.0, "relaxation volume, Å³": 5.1, "atoms around the guest (x y z from it, Å)": "B 0.00 1.52 -1.88; B 0.00 1.52 1.88; B 1.58 0.57 -1.87; B 1.58 0.57 1.87; B -1.59 0.57 -1.87; B -1.59 0.57 1.87; Zr -0.01 -2.68 0.00; B 1.53 -1.32 -1.85; B 1.53 -1.32 1.85; B -1.54 -1.32 -1.85; B -1.54 -1.32 1.85; Zr 1.59 2.42 0.00; Zr -1.60 2.42 0.00; B 0.00 -2.19 -2.15; B 0.00 -2.19 2.15; Zr 3.06 -0.40 0.00; Zr -3.06 -0.40 0.00"}, "path": {"about": "Energies here are r²SCAN's with the quicker settings, over form A, which is the lowest with the final ones. These hops can be repeated without end, and each round advances the guest by 1.58 Å along [1 1 0] on average.", "forms": {"A": {"energy, eV": 0.0, "form": "The guest is on a site of Zr, 0.28 Å from its centre. Empty site: Zr (2.9 Å from the guest)."}}, "hops": [{"from": "A", "to": "A", "in which": "an atom of Zr moves 3.08 Å", "top, eV": 5.06}, {"from": "A", "to": "A", "in which": "the guest moves 2.6 Å", "top, eV": 0.67}]}, "run_times": ["r²SCAN relaxation of the perfect supercell, in our DFT code (192 atoms): 78 s on 16 vCPUs (AMD EPYC).", "r²SCAN single points at the full cutoff, on the fine mesh with a search for lower electronic states, and on the coarse mesh, in our DFT code, 2 runs (191 to 192 atoms): 706 to 953 s each on 16 vCPUs (AMD EPYC, Intel Xeon).", "single points in PBEsol, RPBE, optB86b-vdW, in our DFT code, 2 runs (191 to 192 atoms): 275 to 293 s each on 8 vCPUs (AMD EPYC, Intel Xeon).", "relaxations of a reference crystal or molecule in each functional, in our DFT code, 8 runs (2 to 36 atoms): 6 to 49 s each on 8 vCPUs (AMD EPYC).", "a search for forms and paths with the learned potential PET-OMat-S 1.0, which only proposes structures (191 atoms): 980 s on 8 vCPUs (Intel Xeon).", "a stretch of the search for the lowest path, which is many r²SCAN relaxations and elastic bands, in our DFT code (191 atoms): 106 s on one H100.", "r²SCAN single points at the full cutoff, on the fine mesh with a search for lower electronic states, and on the coarse mesh, in our DFT code, 5 runs (191 to 192 atoms): 32 to 39 s each on one H100.", "single points in PBEsol, RPBE, optB86b-vdW, in our DFT code, 2 runs (191 to 192 atoms): 13 to 26 s each on one H100.", "a search for single sites' forms with the learned potential PET-OMat-S 1.0, which only proposes structures, 2 runs (191 to 192 atoms): 143 to 496 s each on 4 vCPUs (Intel Xeon).", "r²SCAN relaxations of one site, in our DFT code, 2 runs (191 to 192 atoms): 77 to 126 s each on 8 vCPUs (AMD EPYC, Intel Xeon)."]}